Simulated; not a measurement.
{"title": "On fluorinated α-Al₂O₃(0001), with 15.3 F per nm², AlCl(CH₃)₂ hands one CH₃ to one Al atom, and leaves with one of the surface's halogen atoms", "sort": "barrier of a ligand exchange", "process": "A model of a step in thermal atomic layer etching. Materials and reagents are varied systematically, so this pair needn't be a known or workable etch.", "equation": "F* + AlCl(CH₃)₂ → CH₃* + AlFCl(CH₃)", "notation": "A star marks what is bound to the surface. Each gas is the one written molecule, though some would condense or form dimers, as those of Al and Ga do strongly.", "surface": "fluorinated α-Al₂O₃(0001), with 15.3 F per nm². The reacting atom is one of the top Al atoms, chosen for its bonds to F. It starts with 3 O and 3 F as neighbours, of which no F is terminal. Only paths that hand the ligand to that atom were searched.", "series": [{"series": "On fluorides and fluorinated surfaces, AlCl(CH₃)₂ hands one CH₃ to a metal atom, and leaves with one of the surface's halogen atoms", "what_changes": "the surface", "here": "fluorinated α-Al₂O₃(0001), with 15.3 F per nm²"}, {"series": "On surfaces of Al₂O₃ that end in a halide, AlCl(CH₃)₂ hands one CH₃ to a metal atom, and leaves with one of the surface's halogen atoms", "what_changes": "the face or the site", "here": "fluorinated α-Al₂O₃(0001), with 15.3 F per nm²"}, {"series": "On fluorinated α-Al₂O₃(0001), with 15.3 F per nm², a reagent hands one CH₃ to one Al atom, and leaves with one of the surface's halogen atoms", "what_changes": "the reagent", "here": "AlCl(CH₃)₂"}, {"series": "On fluorinated α-Al₂O₃(0001), with 15.3 F per nm², a compound of Al hands one CH₃ to one Al atom, and leaves with one of the surface's halogen atoms", "what_changes": "the ligands that stay", "here": "AlCl(CH₃)₂"}, {"series": "On fluorinated α-Al₂O₃(0001), with 15.3 F per nm², AlCl(CH₃)₂ hands one CH₃ after another to one Al atom", "what_changes": "the number that the atom has already", "here": 0}], "method": {"slab": "The slab was cut from the bulk crystal, with 4 Al–O₃–Al layers, of which the lowest is held. Each outer Al and its three O were replaced by three F. Its back has the same ending, which is held too. For this record DFT relaxed all but the 28 held atoms of the slab's 126 (Al₄₂O₄₂F₄₂), in a periodic cell of 12.58 by 12.58 Å at 120° (1.37 nm²) that is 22.5 Å high.", "dft": "Plane-wave PAW DFT, with a cutoff of 570 eV (around which the plane waves fade out), the Γ point alone, Gaussian smearing of 0.02 eV and a dipole correction. Each gas is one molecule in a box, at the same cutoff. Structures were converged on r²SCAN+rVV10's own forces, to 0.03 eV/Å unless a doubt says otherwise, by our optimiser, in which a learned potential only chooses the next point. Each energy is then a single point with a search for lower electronic states, magnetic ones included. The values in HSE06-D3(BJ), rev-vdW-DF2, RPBE and ωB97M-V are such single points on r²SCAN+rVV10's structures, and not those methods' own minima or saddles. RPBE has no dispersion term, so can put a state that dispersion binds, as it does a large adsorbed molecule, far too high.", "search": "Paths were searched with the potential PET-MAD (PET-MAD-S 1.6, learned from r²SCAN without spin), with D3(BJ) added. From 32 choices of reacting atoms it relaxed 197 poses with the bonds half made, tried to climb from 39 of them to saddles, and drove the bonds from 20 other starts, and found 36 paths, repeats included. The choices were of these sorts: Al goes to a bridging F of the same Al atom; Al goes to a bridging F that isn't bonded to that Al atom. 3 of the lowest paths were then tried in DFT. The record gives one that runs downhill from the gas if there is one, and otherwise the lowest, preferring those without side reactions. Each saddle has a negative curvature in DFT, and was followed down on both sides. A lower path, or another reaction altogether, may exist. Any barrier between the gas and the path's start wasn't searched for in DFT. Where a path's products lie above its saddle, it was ranked mostly by their energy in the potential. The potential also searched for deeper bound states, from about 30 starts in which the ligand had already passed. In r²SCAN+rVV10, none had a rise to the products over 0.1 eV above the path's largest.", "zero_point_terms": "They are harmonic, from the vibrations of 18 atoms at and around the reacting bonds, with all the others held.", "warnings": "The optimiser's points go through the program's interface for dynamics, which can warn of a trajectory's energy whenever the search jumps to an unrelated structure. A real change of electronic state at a given structure shows against its single point, and is then listed as a doubt."}, "known_errors": ["This sort missed our check against the temperatures at which chlorosilanes begin to exchange Cl for F on fluoride powders, which tests only an order. Over 14 cases, the path's highest point over the free reagent in r²SCAN+rVV10 put 16 of 22 like pairs (73%) in the measured order, where the mark was 75% and chance gives 50%. No other reagent or sort of surface was tested. Si(CH₃)₄, which doesn't react, lay above SiCl₄ on 5 of the 5 fluorides that have both values, where the mark was 5 of 6. No single step's measured barrier was found.", "A search with twice the effort and another seed led DFT to a highest saddle or a product over 0.1 eV lower in 8 of 28 repeated cases (by up to 1.19 eV), and to another sort of outcome in 3. On bare oxides alone, it found a lower one in 4 of 7. A finer k-mesh changed 14 cases' energies by 0.003 eV on average (0.4% of their mean size), and by at most 0.01.", "Molecules and crystals passed our check of the changes between like cases, against measured or tabulated enthalpies, which include the vibrations that these energies lack. r²SCAN+rVV10's mean errors, with their shares of the enthalpies' mean size, were 0.17 eV (5%) for 19 sublimations of halides, 0.10 eV (9%) for 13 gaseous dimers and adducts, 0.31 eV (33%) for 9 gas reactions that each exchange two to four F for Cl (half of it from InF₃ alone) and 0.33 eV (35%) for 4 reactions that form gaseous acetylacetonates. In the first two groups its values mostly lie above the enthalpies. On r²SCAN+rVV10's structures the four shares were 4, 8, 50 and 52% in HSE06-D3(BJ); 11, 10, 39 and 46% in rev-vdW-DF2; 43, 42, 41 and 53% in RPBE; 4, 5, 35 and 24% in ωB97M-V.", "Energies are electronic ones, extrapolated to no smearing, with no zero-point, thermal or entropy terms and no spin–orbit coupling. They hold for this slab and coverage, and the slab's size wasn't varied for this case."], "doubts": ["Its metal atoms are sixfold, under a closed layer of bridging F, so it's probably far less reactive than a rough fluorinated surface.", "Some of these results are doubtful; see the notes after them."], "reacting_bonds": {"site_and_mechanism": "Al goes to a bridging F of the same Al atom", "bonds_to_form": ["C129–Al104", "Al127–F116"], "bonds_to_break": ["Al127–C129"], "bonds_free_to_break_or_stay": ["F116–Al104"]}, "outcome": "Two saddles were found on the path. The step's largest rise is from the path's start to the products apart.", "values": [{"quantity": "barrier", "definition": "The energy of saddle 1 less that of the path's start. It's the path's largest rise from a minimum to a later saddle.", "eV": {"r²SCAN+rVV10": 1.7, "HSE06-D3(BJ)": 1.79, "rev-vdW-DF2": 1.66, "RPBE": 1.81, "ωB97M-V": 1.68}, "agreement": "The slab's 4 methods with dispersion span 0.13 eV, or 8% of r²SCAN+rVV10's value.", "zero_point_term_to_add_eV": {"r²SCAN+rVV10": 0.01}}, {"quantity": "saddle's energy from the gas", "definition": "The energy of saddle 1 less that of the reactants apart. It's negative where the saddle lies below the gas's level.", "eV": {"r²SCAN+rVV10": 1.3, "HSE06-D3(BJ)": 1.29, "rev-vdW-DF2": 1.32, "RPBE": 2.02, "ωB97M-V": 1.26}, "agreement": "The slab's 4 methods with dispersion agree on the sign, and span 0.06 eV, or 5% of r²SCAN+rVV10's value. RPBE, without dispersion, has the same sign as r²SCAN+rVV10.", "zero_point_term_to_add_eV": {"r²SCAN+rVV10": 0.04}}, {"quantity": "reverse barrier", "definition": "The energy of saddle 1 less that of the path's end. It's the largest such rise on the way back from the path's end.", "eV": {"r²SCAN+rVV10": 0.74, "HSE06-D3(BJ)": 0.8, "rev-vdW-DF2": 0.89, "RPBE": 1.26, "ωB97M-V": 0.79}, "agreement": "The slab's 4 methods with dispersion span 0.15 eV, or 20% of r²SCAN+rVV10's value.", "zero_point_term_to_add_eV": {"r²SCAN+rVV10": -0.01}}, {"quantity": "largest rise", "definition": "Each method's own largest rise from one state to a later one, between the reactants and the products, among the states that it calculated. In r²SCAN+rVV10 it's from the path's start to the products apart.", "eV": {"r²SCAN+rVV10": 2.74, "HSE06-D3(BJ)": 2.76, "rev-vdW-DF2": 2.27, "RPBE": 2.02, "ωB97M-V": 2.63}, "agreement": "The slab's 4 methods with dispersion span 0.49 eV, or 18% of r²SCAN+rVV10's value.", "zero_point_term_to_add_eV": {"r²SCAN+rVV10": -0.04}}, {"quantity": "adsorption energy", "definition": "The energy of the path's start less that of the reactants apart. It's negative where the gas binds, before it reacts. Only places near the reacting sites were searched.", "eV": {"r²SCAN+rVV10": -0.4, "HSE06-D3(BJ)": -0.5, "rev-vdW-DF2": -0.34, "RPBE": 0.21, "ωB97M-V": -0.42}, "agreement": "The slab's 4 methods with dispersion agree on the sign, and span 0.16 eV, or 40% of r²SCAN+rVV10's value. RPBE, without dispersion, has the opposite sign to r²SCAN+rVV10.", "zero_point_term_to_add_eV": {"r²SCAN+rVV10": 0.03}}, {"quantity": "reaction energy", "definition": "The energy of the products apart less that of the reactants apart. It's negative where the step releases energy. The surface after was relaxed from this path's end, and may not be in its lowest form.", "eV": {"r²SCAN+rVV10": 2.35, "HSE06-D3(BJ)": 2.26, "rev-vdW-DF2": 1.93, "RPBE": 1.42, "ωB97M-V": 2.21}, "agreement": "The slab's 4 methods with dispersion agree on the sign, and span 0.42 eV, or 18% of r²SCAN+rVV10's value. RPBE, without dispersion, has the same sign as r²SCAN+rVV10.", "zero_point_term_to_add_eV": {"r²SCAN+rVV10": -0.01}}, {"quantity": "reaction energy before anything leaves", "definition": "The energy of the path's end less that of the reactants apart.", "eV": {"r²SCAN+rVV10": 0.56, "HSE06-D3(BJ)": 0.5, "rev-vdW-DF2": 0.43, "RPBE": 0.77, "ωB97M-V": 0.47}, "agreement": "The slab's 4 methods with dispersion agree on the sign, and span 0.13 eV, or 23% of r²SCAN+rVV10's value. RPBE, without dispersion, has the same sign as r²SCAN+rVV10.", "zero_point_term_to_add_eV": {"r²SCAN+rVV10": 0.05}}, {"quantity": "desorption energy of what leaves", "definition": "The energy of the products apart less that of the path's end. It includes the surface's relaxation afterwards, and no barrier to it was searched for.", "eV": {"r²SCAN+rVV10": 1.79, "HSE06-D3(BJ)": 1.76, "rev-vdW-DF2": 1.5, "RPBE": 0.66, "ωB97M-V": 1.74}, "agreement": "The slab's 4 methods with dispersion agree on the sign, and span 0.29 eV, or 16% of r²SCAN+rVV10's value. RPBE, without dispersion, has the same sign as r²SCAN+rVV10.", "zero_point_term_to_add_eV": {"r²SCAN+rVV10": -0.06}}, {"quantity": "reaction energy once the surface has settled", "definition": "The same equation's energy, with the surface after in the lowest form that a separate search found for the ligand on that atom. It was relaxed by DFT, at a cutoff of 570 eV throughout, and no path to it was calculated. This record's doubts don't cover that form.", "eV": {"r²SCAN+rVV10": 1.01, "rev-vdW-DF2": 0.93, "RPBE": 1.14, "HSE06-D3(BJ)": 0.92, "ωB97M-V": 0.96}, "agreement": "The slab's 4 methods with dispersion agree on the sign, and span 0.09 eV, or 9% of r²SCAN+rVV10's value. RPBE, without dispersion, has the same sign as r²SCAN+rVV10."}], "rate_constants": {"about": "log₁₀ of rates in s⁻¹ over one saddle at one site, by harmonic transition-state theory. Each takes its method's energies, and r²SCAN+rVV10's quantum vibrations of the atoms that the zero-point terms cover, with those under 50 cm⁻¹ raised to that. The spread is that of the methods with dispersion. It isn't the whole error, since tunnelling, other paths, anharmonic motion and the other atoms' entropy are left out. None is given where a barrier is too low for the theory, or from a molecule that the method binds by under 3kT. They haven't been checked against measurements, and aren't rates of growth or etching.", "tables": [{"of": "From the gas over saddle 1. It's for a free site and an ideal gas at 1 Torr, and holds while adsorbed molecules mostly desorb again. None is given where they would mostly fill the site. The products lie above this saddle, so the whole step can be far slower.", "rates": [{"celsius": 150, "log10_per_second": {"r²SCAN+rVV10": -16.3, "HSE06-D3(BJ)": -16.2, "rev-vdW-DF2": -16.5, "RPBE": -24.9, "ωB97M-V": -15.9}, "spread_in_decades": 0.6}, {"celsius": 250, "log10_per_second": {"r²SCAN+rVV10": -13.1, "HSE06-D3(BJ)": -13.1, "rev-vdW-DF2": -13.3, "RPBE": -20.1, "ωB97M-V": -12.8}, "spread_in_decades": 0.5}, {"celsius": 350, "log10_per_second": {"r²SCAN+rVV10": -11.0, "HSE06-D3(BJ)": -10.9, "rev-vdW-DF2": -11.1, "RPBE": -16.8, "ωB97M-V": -10.7}, "spread_in_decades": 0.4}]}, {"of": "From the path's start over saddle 1. The molecule can desorb instead, so this doesn't rank gases by how readily they react. The products lie above this saddle, so the whole step can be far slower.", "rates": [{"celsius": 150, "log10_per_second": {"r²SCAN+rVV10": -8.1, "HSE06-D3(BJ)": -9.3, "rev-vdW-DF2": -7.7, "RPBE": null, "ωB97M-V": -8.0}, "spread_in_decades": 1.6}, {"celsius": 250, "log10_per_second": {"r²SCAN+rVV10": -4.2, "HSE06-D3(BJ)": -5.2, "rev-vdW-DF2": -3.9, "RPBE": null, "ωB97M-V": -4.1}, "spread_in_decades": 1.3}, {"celsius": 350, "log10_per_second": {"r²SCAN+rVV10": -1.6, "HSE06-D3(BJ)": -2.4, "rev-vdW-DF2": -1.3, "RPBE": null, "ωB97M-V": -1.5}, "spread_in_decades": 1.1}]}, {"of": "Backwards from the path's end over saddle 1. The molecule can desorb instead, so this doesn't rank gases by how readily they react.", "rates": [{"celsius": 150, "log10_per_second": {"r²SCAN+rVV10": 3.3, "HSE06-D3(BJ)": 2.6, "rev-vdW-DF2": 1.5, "RPBE": -2.9, "ωB97M-V": 2.6}, "spread_in_decades": 1.8}, {"celsius": 250, "log10_per_second": {"r²SCAN+rVV10": 4.9, "HSE06-D3(BJ)": 4.4, "rev-vdW-DF2": 3.5, "RPBE": 0.0, "ωB97M-V": 4.4}, "spread_in_decades": 1.4}, {"celsius": 350, "log10_per_second": {"r²SCAN+rVV10": 6.1, "HSE06-D3(BJ)": 5.6, "rev-vdW-DF2": 4.9, "RPBE": 1.9, "ωB97M-V": 5.6}, "spread_in_decades": 1.2}]}]}, "states": {"about": "All of these are r²SCAN+rVV10's, unless a key names another method. An atom's number is its place in the cell, and a bonded neighbour is any atom within about 1.3 times the sum of the covalent radii, which at a saddle can be a mere contact. Energies count from the surface before the step, with any arriving gas far away. An imaginary wavenumber is from DFT's curvature along a direction that the optimiser's model gave, so its size is a lower limit. Stiff vibrations are the harmonic ones above 1300 cm⁻¹, of the atoms around the reacting bonds alone. A slab's gap and edges are those of the whole thin slab at its k-points, surface states and underside included, so they aren't the material's own. Where a molecule has no bound empty level, its LUMO is a state of its box. The dipole is the whole cell's, and is positive where its positive end is on top. A bond is called parted once it's over a fifth longer than at first, so its atoms can still be bonded neighbours.", "in_order": [{"state": "the surface before the step", "is": "a minimum", "lengths_Å": {"F116–Al104": 1.76}, "bonded_neighbours_Å": {"Al104": "F113 1.76, F116 1.76, F120 1.76, O79 1.92, O74 1.92, O73 1.92", "F116": "Al104 1.76, Al96 1.84"}, "bader_charges_e": {"Al104": 2.62, "F116": -0.89}, "gap_eV": {"r²SCAN+rVV10": 7.71, "HSE06-D3(BJ)": 8.7}, "band_edges_from_the_vacuum_eV": {"r²SCAN+rVV10": {"highest_filled": -9.32, "lowest_empty": -1.61}, "HSE06-D3(BJ)": {"highest_filled": -10.19, "lowest_empty": -1.5}}, "dipole_e_Å": -0.04}, {"state": "the arriving gas", "is": "a molecule of AlC₂H₆Cl", "lengths_Å": {"Al127–C129": 1.94}, "bonded_neighbours_Å": {"Al127": "C133 1.94, C129 1.94, Cl128 2.11", "C129": "H130 1.09, H132 1.09, H131 1.09, Al127 1.94"}, "bader_charges_e": {"Al127": 2.36, "C129": -0.77}, "homo_lumo_gap_eV": {"r²SCAN+rVV10": 5.82, "HSE06-D3(BJ)": 6.49}}, {"state": "the path's start", "is": "a minimum", "energy_eV": -0.4, "lengths_Å": {"C129–Al104": 3.86, "Al127–F116": 3.04, "Al127–C129": 1.94, "F116–Al104": 1.77}, "bonded_neighbours_Å": {"Al104": "F113 1.76, F120 1.76, F116 1.77, O74 1.91, O73 1.92, O79 1.92", "F116": "Al104 1.77, Al96 1.87", "Al127": "C133 1.94, C129 1.94, Cl128 2.12", "C129": "H132 1.09, H130 1.09, H131 1.10, Al127 1.94"}, "bader_charges_e": {"Al104": 2.62, "F116": -0.9, "Al127": 2.37, "C129": -0.76, "sum over the atoms from the gas": 0.03}, "gap_eV": {"r²SCAN+rVV10": 5.16, "HSE06-D3(BJ)": 5.88}, "dipole_e_Å": -0.1}, {"state": "saddle 1", "is": "a saddle", "energy_eV": 1.3, "lengths_Å": {"C129–Al104": 2.05, "Al127–F116": 1.92, "Al127–C129": 2.15, "F116–Al104": 1.76}, "angles_deg": {"Al127–C129–Al104": 81, "F116–Al104–C129": 95, "C129–Al127–F116": 87, "Al104–F116–Al127": 96}, "imaginary_wavenumber_per_cm": 61, "bonded_neighbours_Å": {"Al104": "F113 1.67, F120 1.68, F116 1.76, C129 2.05", "F116": "Al104 1.76, Al127 1.92, Al96 2.31", "Al127": "C133 1.92, C129 2.15, F116 1.92, Cl128 2.09", "C129": "H132 1.09, H131 1.10, H130 1.10, Al104 2.05, Al127 2.15"}, "bader_charges_e": {"Al104": 2.6, "F116": -0.94, "Al127": 2.44, "C129": -0.96}, "gap_eV": {"r²SCAN+rVV10": 6.69, "HSE06-D3(BJ)": 7.38}, "dipole_e_Å": 0.84, "other_bonds_since_the_reactants": "O73–Al104, O74–Al104, O79–Al104 and Al96–F116 parted"}, {"state": "intermediate 1", "is": "a minimum", "energy_eV": 1.29, "lengths_Å": {"C129–Al104": 1.99, "Al127–F116": 1.87, "Al127–C129": 2.25, "F116–Al104": 1.76}, "other_bonds_since_the_reactants": "O73–Al104, O74–Al104, O79–Al104 and Al96–F116 parted"}, {"state": "saddle 2", "is": "a saddle", "energy_eV": 1.3, "lengths_Å": {"C129–Al104": 1.96, "Al127–F116": 1.84, "Al127–C129": 2.43, "F116–Al104": 1.77}, "angles_deg": {"Al127–C129–Al104": 79, "F116–Al104–C129": 98, "C129–Al127–F116": 82, "Al104–F116–Al127": 102}, "imaginary_wavenumber_per_cm": 72, "bonded_neighbours_Å": {"Al104": "F120 1.67, F113 1.67, F116 1.77, C129 1.96", "F116": "Al104 1.77, Al127 1.84", "Al127": "F116 1.84, C133 1.91, C129 2.43, Cl128 2.08", "C129": "H132 1.09, H131 1.10, H130 1.10, Al104 1.96, Al127 2.43"}, "bader_charges_e": {"Al104": 2.58, "F116": -0.94, "Al127": 2.44, "C129": -0.91}, "gap_eV": {"r²SCAN+rVV10": 6.27, "HSE06-D3(BJ)": 7.18}, "dipole_e_Å": 1.11, "other_bonds_since_the_reactants": "O73–Al104, O74–Al104, O79–Al104 and Al96–F116 parted"}, {"state": "the path's end", "is": "a minimum", "energy_eV": 0.56, "lengths_Å": {"C129–Al104": 1.91, "Al127–F116": 1.83, "Al127–C129": 3.93, "F116–Al104": 1.8}, "bonded_neighbours_Å": {"Al104": "F120 1.71, F113 1.72, F116 1.80, C129 1.91", "F116": "Al104 1.80, Al127 1.83", "Al127": "F115 1.82, F116 1.83, C133 1.92, Cl128 2.09", "C129": "H132 1.09, H130 1.09, H131 1.09, Al104 1.91"}, "bader_charges_e": {"Al104": 2.54, "F116": -0.93, "Al127": 2.49, "C129": -0.8}, "gap_eV": {"r²SCAN+rVV10": 6.36, "HSE06-D3(BJ)": 7.2}, "dipole_e_Å": 0.5, "other_bonds_since_the_reactants": "F115–Al127 formed, and O73–Al104, O74–Al104, O79–Al104, Al96–F115 and Al96–F116 parted"}, {"state": "the surface after the step", "is": "a minimum", "lengths_Å": {"C129–Al104": 1.91}, "stiff_vibrations_per_cm": [1443, 1445, 3031, 3105, 3110], "bonded_neighbours_Å": {"Al104": "F120 1.70, F113 1.73, F110 1.81, C129 1.91", "C129": "H131 1.09, H132 1.09, H130 1.09, Al104 1.91"}, "bader_charges_e": {"Al104": 2.54, "C129": -0.8}, "gap_eV": {"r²SCAN+rVV10": 6.55, "HSE06-D3(BJ)": 7.55}, "band_edges_from_the_vacuum_eV": {"r²SCAN+rVV10": {"highest_filled": -7.77, "lowest_empty": -1.22}, "HSE06-D3(BJ)": {"highest_filled": -8.68, "lowest_empty": -1.13}}, "dipole_e_Å": 0.68, "other_bonds_since_the_reactants": "Al104–F110 formed, and O73–Al104, O74–Al104, O79–Al104 and Al95–F110 parted"}, {"state": "the leaving gas", "is": "a molecule of AlCH₃ClF", "lengths_Å": {"Al127–F116": 1.64}, "stiff_vibrations_per_cm": [1443, 1445, 3030, 3102, 3123], "bonded_neighbours_Å": {"F116": "Al127 1.64", "Al127": "F116 1.64, C133 1.92, Cl128 2.09"}, "bader_charges_e": {"F116": -0.89, "Al127": 2.44}, "homo_lumo_gap_eV": {"r²SCAN+rVV10": 6.89, "HSE06-D3(BJ)": 7.41}}]}, "structures": {"about": "Positions in Å of the reacting groups and the atoms that hold them, with the vacuum along +z. The minima and saddles are r²SCAN+rVV10's. The slab is periodic in its plane, so two bonded atoms may be printed a cell apart.", "the path's start": "O73 1.11 0.96 10.24; O74 0.27 -1.44 10.25; O79 -1.39 0.48 10.24; Al96 -0.90 -2.60 11.15; Al104 0.00 0.00 11.47; F113 1.52 -0.32 12.31; F115 -2.07 -3.44 12.29; F116 -1.05 -1.15 12.31; F120 -0.49 1.46 12.32; Al127 -1.94 -0.89 15.21; Cl128 -2.72 -2.85 15.33; C129 -0.01 -0.70 15.27; H130 0.33 0.26 14.86; H131 0.33 -0.74 16.30; H132 0.50 -1.50 14.73; C133 -3.26 0.54 15.29; H134 -2.88 1.50 14.97; H135 -4.15 0.29 14.71; H136 -3.59 0.65 16.33", "saddle 1": "O73 1.16 1.00 10.25; O74 0.27 -1.50 10.25; O79 -1.44 0.50 10.25; Al96 -0.88 -2.62 10.99; Al104 0.13 0.13 12.67; F113 1.67 -0.46 12.34; F115 -2.04 -3.34 12.28; F116 -1.18 -1.05 12.65; F120 -0.45 1.67 12.37; Al127 -1.43 -1.07 14.55; Cl128 -0.80 -2.91 15.32; C129 0.33 0.16 14.70; H130 0.83 1.12 14.49; H131 -0.24 0.47 15.59; H132 1.11 -0.53 15.03; C133 -3.05 -0.19 15.08; H134 -3.07 0.86 14.79; H135 -3.93 -0.68 14.65; H136 -3.15 -0.25 16.17", "saddle 2": "O73 1.17 1.01 10.21; O74 0.28 -1.50 10.22; O79 -1.45 0.50 10.23; Al96 -0.86 -2.61 10.96; Al104 0.15 0.19 13.08; F113 1.58 -0.38 12.43; F115 -2.05 -3.26 12.34; F116 -1.10 -1.04 12.80; F120 -0.42 1.62 12.42; Al127 -1.55 -1.52 14.51; Cl128 -0.47 -3.12 15.28; C129 0.10 0.18 15.04; H130 0.37 1.24 15.15; H131 -0.74 0.13 15.75; H132 0.92 -0.40 15.47; C133 -3.26 -0.90 15.09; H134 -3.57 0.00 14.57; H135 -4.03 -1.66 14.92; H136 -3.25 -0.70 16.17", "the path's end": "O73 1.18 1.03 10.18; O74 0.34 -1.46 10.16; O79 -1.45 0.49 10.21; Al96 -0.77 -2.56 10.79; Al104 0.23 0.26 13.39; F113 1.49 -0.35 12.40; F115 -2.25 -3.24 12.70; F116 -1.01 -1.03 13.22; F120 -0.45 1.51 12.43; Al127 -1.83 -2.32 14.22; Cl128 -0.32 -3.36 15.22; C129 0.57 0.62 15.24; H130 1.28 1.45 15.35; H131 -0.34 0.90 15.77; H132 1.00 -0.25 15.74; C133 -3.35 -1.60 15.15; H134 -3.67 -0.65 14.73; H135 -4.20 -2.28 15.10; H136 -3.11 -1.46 16.21"}, "notes_on_the_results": {"doubts": ["By the surface after the step, Al104 has lost 3 further bonds and risen 1.8 Å. So this path also pulls that atom from its site, and says little about the step at a more open one.", "This path leaves the surface 1.34 eV above its lowest form, so its reaction energy, and any rise to its products, overstate what the exchange has to cost."]}, "run_times": ["search for a molecule's low forms with the learned potential OrbMol-v2, 2 runs (7 to 10 atoms): 16 to 21 s each on 8 vCPUs (AMD EPYC).", "search for the step's paths with the learned potential PET-MAD and D3(BJ) (136 atoms): 5,631 s on 16 vCPUs (AMD EPYC).", "r²SCAN+rVV10 relaxation, with the learned potential PET-MAD choosing the steps, 7 runs (126 to 136 atoms): 30 to 184 s each on 16 vCPUs (AMD EPYC).", "r²SCAN+rVV10 single point, with a search for lower electronic states, 12 runs (126 to 136 atoms): 41 to 98 s each on 16 vCPUs (AMD EPYC, Intel Xeon).", "r²SCAN+rVV10 relaxation of a molecule in the DFT code, with the learned potential PET-MAD choosing the steps, 3 runs (7 to 10 atoms): 19 to 45 s each on 8 vCPUs (AMD EPYC).", "r²SCAN+rVV10 single point of a molecule in the DFT code, with a search for lower electronic states, 5 runs (7 to 10 atoms): 25 to 54 s each on 8 vCPUs (AMD EPYC).", "r²SCAN+rVV10 search for saddles and their ends in the DFT code, with the learned potential PET-MAD choosing the steps (136 atoms): 1,299 s on 16 vCPUs (AMD EPYC).", "rev-vdW-DF2 single point of a molecule in the DFT code, with a search for lower electronic states, 4 runs (7 to 10 atoms): 18 to 37 s each on 8 vCPUs (AMD EPYC).", "RPBE single point of a molecule in the DFT code, with a search for lower electronic states, 4 runs (7 to 10 atoms): 11 to 24 s each on 8 vCPUs (AMD EPYC).", "HSE06-D3(BJ) single point of a molecule in the DFT code, with a search for lower electronic states, 4 runs (7 to 10 atoms): 32 to 42 s each on 8 vCPUs (AMD EPYC).", "ωB97M-V single point of a molecule in the DFT code, with a search for lower electronic states, 2 runs (7 to 10 atoms): 50 to 95 s each on 8 vCPUs (AMD EPYC).", "rev-vdW-DF2 single point, with a search for lower electronic states, 3 runs (126 to 129 atoms): 29 to 68 s each on 16 vCPUs (AMD EPYC).", "RPBE single point, with a search for lower electronic states, 3 runs (126 to 129 atoms): 22 to 38 s each on 16 vCPUs (AMD EPYC).", "HSE06-D3(BJ) single point, with a search for lower electronic states, 3 runs (126 to 129 atoms): 12 to 16 s each on one H200.", "ωB97M-V single point, with a search for lower electronic states (126 atoms): 22 s on one H100.", "rev-vdW-DF2 single points on 5 structures in the DFT code, with a search for lower electronic states (136 atoms): 323 s on 16 vCPUs (AMD EPYC).", "RPBE single points on 5 structures in the DFT code, with a search for lower electronic states (136 atoms): 192 s on 16 vCPUs (AMD EPYC).", "HSE06-D3(BJ) single points on 5 structures in the DFT code, with a search for lower electronic states (136 atoms): 62 s on one H200.", "ωB97M-V single points on 5 structures in the DFT code, with a search for lower electronic states (136 atoms): 133 s on one H200.", "r²SCAN+rVV10 force constants by finite differences in the DFT code, 6 runs (126 to 136 atoms): 279 to 2,532 s each on 16 vCPUs (AMD EPYC, Intel Xeon).", "r²SCAN+rVV10 force constants by finite differences in the DFT code, 2 runs (7 to 10 atoms): 241 to 249 s each on 8 vCPUs (AMD EPYC).", "search for bound states with the learned potential PET-MAD and D3(BJ) (136 atoms): 309 s on 16 vCPUs (AMD EPYC).", "ωB97M-V single point, with a search for lower electronic states, 2 runs (126 to 129 atoms): 25 to 27 s each on one H200.", "search for low forms with the learned potential PET-MAD and D3(BJ) (129 atoms): 1,367 s on 16 vCPUs (AMD EPYC).", "r²SCAN+rVV10 relaxation of a molecule in the DFT code, with the learned potential OrbMol-v2 choosing the steps, 2 runs (7 to 10 atoms): 19 to 20 s each on 16 vCPUs (AMD EPYC).", "a run of the DFT code that needed more memory, 2 runs (7 to 10 atoms): 33 to 47 s each on 8 vCPUs (AMD EPYC).", "ωB97M-V single point of a molecule in the DFT code, with a search for lower electronic states, 2 runs (7 to 10 atoms): 16 to 17 s each on one H200."]}